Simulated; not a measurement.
{"formula": "Cu2Mn3V(PO4)6", "space_group": "P1", "property": "relaxed structure and formation energy", "method": {"name": "r²SCAN+U (U = 3 eV on Cu, 1.7 eV on Mn and 1 eV on V)", "program": "dft", "known_error": "On oxides, oxysalts and halides of mono- and divalent Cu in our tests, each left out of the fit of its elements' energies, it missed measured formation enthalpies by 0.02 eV per atom on average. Its competing phases and elements may have used any of our builds. Put on one zero, their energies agreed within 0.13 meV per atom in nine of ten, but about one magnetic run in fifty ended in another state."}, "notes": ["A learned potential took the relaxation's first steps, and DFT finished it. No distortion of lower symmetry was looked for, except any that an order of spins or orbitals brings, so the crystal may be unstable against one.", "The hull is built from a list of measured and predicted phases of these elements, in the same method. Most of those were relaxed by a learned potential and then loosely by DFT, which in a few left the potential's cell as it was.", "The energies of the metals with a U, and of O₂, F₂ and Cl₂, each have a shift that is fitted to measured formation enthalpies.", "A label such as Cu1 counts that element's sites, in the structure's order.", "The formation energy is relative to Cu's fitted energy, Mn's fitted energy, V's fitted energy, black P (measured enthalpies usually start from red P or else from white P, which lies higher) and O₂'s fitted energy.", "Its gap is called direct or indirect in the zone of the magnetic cell, which is twice as large as the crystal's primitive cell and folds its bands.", "In our tests on ten oxides and oxychlorides of divalent Cu, the gap in r²SCAN with a U missed measured ones by 0.4 eV on average, and was from 1.0 too narrow to 0.4 too wide.", "r²SCAN+U can choose the wrong magnetic order, or give one to a crystal that really has none.", "Where Cu is beyond divalent, the gap and the moments can be false: r²SCAN with a U gave both to LaCuO₃, whose films are paramagnetic metals (Wang et al., arXiv:2504.07369, 2025).", "With a U, an order of the d orbitals can distort a crystal far more than it really does."], "caution": "Some of these results are doubtful; see the notes after them.", "values": {"formation_energy_eV_per_atom": -2.161, "energy_above_hull_meV_per_atom": 61, "band_gap_eV": 0.72, "gap_is_direct": false, "least_direct_gap_eV": 0.76, "density_g_per_cm3": 3.56, "volume_Å3_per_atom": 11.82, "magnetic_order": "antiferromagnetic", "kind_of_order_is_decided_in_this_method": false, "net_moment_μB_per_formula_unit": 0.0, "dimensions_of_bonding": 3, "is_polar": true, "nearest_neighbours_Å": {"P–O": 1.49, "Mn–O": 1.83, "V–O": 1.84, "Cu–O": 1.94}, "neighbours": {"Cu1": "6 O (4 at 1.98 to 2.12 and 2 at 2.39 to 2.64 Å)", "Cu2": "6 O at 1.94 to 2.32 Å", "Mn1 and Mn2": "6 O (5 at 1.87 to 2.08 and 1 at 2.40 to 2.43 Å) [MnO₆ octahedron, uneven bonds, angles 72 to 105°]", "Mn3": "6 O at 1.83 to 1.97 Å [MnO₆ octahedron, angles 77 to 99°]", "V": "6 O at 1.84 to 2.03 Å [VO₆ octahedron, uneven bonds, angles 77 to 98°]", "P1, P2, P3, P4, P5 and P6": "4 O at 1.49 to 1.58 Å", "O1, O5 and O9": "1 P at 1.52 to 1.54 Å and 1 V at 1.84 to 1.91 Å (P–O–V 152 to 161°)", "O2 and O6": "1 P at 1.58 Å, 1 V at 2.00 to 2.03 Å and 1 Cu at 1.98 to 2.10 Å", "O3, O11, O14 and O15": "1 P at 1.54 to 1.55 Å, 1 Mn at 1.87 to 1.96 Å and 1 Cu at 2.15 to 2.39 Å", "O4, O8, O12, O13, O17, O20 and O21": "1 P at 1.49 to 1.53 Å and 1 Mn at 1.86 to 2.08 Å (P–O–Mn 144 to 156°)", "O7 and O18": "1 P at 1.52 Å, 1 Cu at 1.94 to 1.95 Å (P–O–Cu 149 to 151°) and 1 Mn at 2.40 to 2.43 Å", "O10, O19 and O23": "1 P at 1.55 to 1.58 Å, 1 Mn at 1.95 to 1.97 Å and 1 Cu at 2.01 to 2.12 Å", "O16 and O24": "1 P at 1.53 Å and 1 Mn at 1.83 to 1.85 Å (P–O–Mn 149 to 160°)", "O22": "1 P at 1.55 Å, 1 V at 1.86 Å (P–O–V 142°) and 1 Cu at 2.64 Å"}, "shortest_distances_of_other_pairs_Å": {"Cu–Mn": 2.92, "Cu–V": 2.96}, "lowest_mixture_of_other_formulas": [{"formula": "MnPO4", "space_group": "P2_1/c", "share_of_atoms": 0.5, "formation_energy_eV_per_atom": -2.34, "structure_is_by_analogy": true}, {"formula": "Cu2P2O7", "space_group": "C2/c", "share_of_atoms": 0.306, "formation_energy_eV_per_atom": -1.918, "structure_is_from": "the Materials Project"}, {"formula": "VO(PO4)", "space_group": "P4/n", "share_of_atoms": 0.194, "formation_energy_eV_per_atom": -2.397, "structure_is_from": "the Materials Project"}], "energy_above_that_mixture_meV_per_atom": 61}, "structure": {"cell": {"a": 8.095, "b": 8.396, "c": 8.44, "alpha": 116.98, "beta": 92.18, "gamma": 118.42}, "sites": [["Cu", "1a", 0, 0, 0], ["Cu", "1a", 0.4867, 0.9854, 0.4901], ["Mn", "1a", 0.3519, 0.2815, 0.6385], ["Mn", "1a", 0.6264, 0.6962, 0.3357], ["Mn", "1a", 0.8464, 0.2731, 0.1302], ["V", "1a", 0.1295, 0.7011, 0.8423], ["P", "1a", 0.0263, 0.7672, 0.2323], ["P", "1a", 0.2428, 0.505, 0.4543], ["P", "1a", 0.4338, 0.1961, 0.9469], ["P", "1a", 0.5501, 0.785, 0.0279], ["P", "1a", 0.7304, 0.4621, 0.5104], ["P", "1a", 0.9484, 0.2055, 0.7443], ["O", "1a", 0.0166, 0.4371, 0.8195], ["O", "1a", 0.0483, 0.8107, 0.0685], ["O", "1a", 0.0877, 0.3412, 0.2545], ["O", "1a", 0.1029, 0.1629, 0.6789], ["O", "1a", 0.1758, 0.6199, 0.6063], ["O", "1a", 0.2253, 0.0036, 0.9137], ["O", "1a", 0.2259, 0.9156, 0.3872], ["O", "1a", 0.295, 0.3711, 0.49], ["O", "1a", 0.3813, 0.8071, 0.9734], ["O", "1a", 0.4154, 0.6863, 0.4434], ["O", "1a", 0.4364, 0.1737, 0.755], ["O", "1a", 0.4562, 0.3968, 0.0949], ["O", "1a", 0.5324, 0.5882, 0.8767], ["O", "1a", 0.5429, 0.8048, 0.2173], ["O", "1a", 0.5594, 0.2834, 0.5245], ["O", "1a", 0.5938, 0.1605, 0.9928], ["O", "1a", 0.6809, 0.5973, 0.4757], ["O", "1a", 0.7484, 0.0535, 0.5892], ["O", "1a", 0.7581, 0.9817, 0.0654], ["O", "1a", 0.7966, 0.3437, 0.3577], ["O", "1a", 0.8759, 0.8156, 0.3008], ["O", "1a", 0.8891, 0.6224, 0.7077], ["O", "1a", 0.9314, 0.1669, 0.9111], ["O", "1a", 0.9516, 0.5318, 0.1505]], "relaxed_in": "r²SCAN+U (U = 3 eV on Cu, 1.7 eV on Mn and 1 eV on V)", "before_relaxation": {"source": "a calculated one from the Materials Project", "space_group": "R3", "cell": {"a": 8.583, "c": 20.867}, "sites": [["Cu", "3a", 0, 0, 0], ["Cu", "3a", 0, 0, 0.4981], ["Mn", "3a", 0, 0, 0.142], ["Mn", "3a", 0, 0, 0.6418], ["Mn", "3a", 0, 0, 0.8566], ["V", "3a", 0, 0, 0.3566], ["P", "9b", 0.0003, 0.7073, 0.2491], ["P", "9b", 0.0009, 0.2922, 0.7489], ["O", "9b", 0.0024, 0.1969, 0.6872], ["O", "9b", 0.005, 0.8118, 0.3099], ["O", "9b", 0.0159, 0.1809, 0.4191], ["O", "9b", 0.0237, 0.8387, 0.9238], ["O", "9b", 0.1351, 0.6667, 0.8538], ["O", "9b", 0.1372, 0.4666, 0.4777], ["O", "9b", 0.1709, 0.4844, 0.743], ["O", "9b", 0.1708, 0.6863, 0.2435]]}}, "notes_on_the_results": {"notes": ["The crystal's relaxation began in space group R3 with 36 atoms in the primitive cell, and didn't keep that symmetry.", "Through its 6 O, Cu1 shares faces with 1 Mn and 1 V, and corners with 6 P. Through its 6 O, Cu2 shares faces with 2 Mn, and corners with 6 P. Through its 6 O, each Mn shares a face with 1 Cu, and corners with 6 P. Through its 6 O, V shares a face with 1 Cu, and corners with 6 P. Through its 4 O, each P shares corners with 2 Cu, 3 Mn and 1 V.", "No other structure of this formula was found to lie lower.", "The magnetic order is undecided, since the lowest states are too close to rank with confidence.", "Occupations of the d shells' natural orbitals, out of 1 for each spin, with U = 3 eV on Cu and 1.7 eV on Mn and 1 eV on V: Cu2, majority 1.00 × 2, 0.99 × 3 and minority 1.00 × 3, 0.99, 0.24; Cu1, majority 1.00 × 3, 0.99 × 2 and minority 1.00 × 3, 0.99, 0.27; Mn1, majority 0.99 × 3, 0.98, 0.40 and minority 0.23, 0.13, 0.09, 0.07, 0.06; Mn3, majority 0.99 × 3, 0.46, 0.44 and minority 0.30, 0.28, 0.16, 0.14, 0.12. Other sites are left out.", "The electrons with a U may settle in several states, and this is the lowest that a search found in this cell. The orbitals with a U have less symmetry than the starting structure, and the atoms were free to follow."]}, "run_times": {"relaxation_and_ground_state": ["The learned potential PET-OMat, first guess at the structure, which DFT may not use (36 atoms): 9 s on 4 vCPUs (Intel Xeon).", "r²SCAN+U single point (36 atoms, 3×3×3 k-mesh, spin-polarised): 65 s on 16 vCPUs (AMD EPYC).", "r²SCAN+U search for the lowest filling of the orbitals, 2 runs (36 atoms, spin-polarised, light settings): 4.1 min (8 k-points) and 16 min (9 k-points) on 4 vCPUs (AMD EPYC).", "r²SCAN+U search for the lowest filling of the orbitals (72 atoms, 4 k-points, spin-polarised, light settings): 56 s on 16 vCPUs (AMD EPYC).", "r²SCAN+U single point, 113 runs (spin-polarised): from 29 s (72 atoms, 12 k-points, light settings) to 5.5 min (72 atoms, 72 k-points) on 16 vCPUs, summing to 2.5 h.", "r²SCAN+U relaxation, 3 runs (36 atoms, spin-polarised): from 2.2 min (48 k-points, 9 steps) to 7.3 min (98 k-points, 16 steps) on 16 vCPUs (AMD EPYC), summing to 12 min.", "r²SCAN+U single point with band energies, 2 runs (72 atoms, 72 k-points, spin-polarised): 7.2 min (bands at 77 k-points) and 7.5 min (bands at 111 k-points) on 16 vCPUs (AMD EPYC).", "Together these used 50 vCPU-hours."]}}